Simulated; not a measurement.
{"formula": "ZnSiN2", "space_group": "Pna2_1", "property": "the gap, split-off energies, and Rashba and valley splittings of an insulator", "method": {"name": "a study of the band edges with spin–orbit coupling, starting from the crystal as relaxed in r²SCAN", "program": "dft", "settings": {"functional": "r2SCAN"}, "run_in": "r²SCAN with spin–orbit coupling", "as_run": ["The DFT code calculated the crystal again in r²SCAN with spin–orbit coupling, self-consistently and with no atom moved."], "in_general": "The DFT code finds the band edges self-consistently with spin–orbit coupling, on the ground state's structure. A Rashba or other linear coefficient is half the slope at which the spins' branches part, from where time reversal joins them. In r²SCAN, split-off energies lie typically 5% under the measurements in Carrier and Wei (arXiv:cond-mat/0403409). One giant Rashba splitting matches Sakano's photoemission (arXiv:1205.3005). The gaps are too narrow. The DFT code gives the levels and spins. Our own scripts take their differences and slopes, and take the crystal field out of a split-off energy by Hopfield's model."}, "notes": ["The DFT code calculated the crystal again in r²SCAN with spin–orbit coupling, self-consistently and with no atom moved."], "values": {"band_gap_with_spin–orbit_coupling_in_r²SCAN_in_eV": 3.87, "split-off_energy_of_the_valence_edge_in_r²SCAN_in_eV": null, "spin_splitting_at_the_valence_edge_in_r²SCAN_in_meV": 0, "linear_coefficient_of_the_valence_edge's_spin_splitting_in_r²SCAN_in_eV_Å": 0.01, "share_of_Rashba's_pattern_in_the_valence_edge's_spins_in_r²SCAN_in_%": 0, "share_of_the_valence_edge's_spins_on_one_axis_in_r²SCAN_in_%": null, "overall_share_of_the_valence_edge's_spins_on_one_axis_in_r²SCAN_in_%": null, "split-off_energy_of_the_conduction_edge_in_r²SCAN_in_eV": null, "spin_splitting_at_the_conduction_edge_in_r²SCAN_in_meV": 0, "linear_coefficient_of_the_conduction_edge's_spin_splitting_in_r²SCAN_in_eV_Å": 0.0, "share_of_Rashba's_pattern_in_the_conduction_edge's_spins_in_r²SCAN_in_%": 0, "share_of_the_conduction_edge's_spins_on_one_axis_in_r²SCAN_in_%": null, "overall_share_of_the_conduction_edge's_spins_on_one_axis_in_r²SCAN_in_%": null, "valley_splitting_of_the_valence_edge_in_r²SCAN_in_meV": 0}, "structure": {"cell": {"a": 5.235, "b": 6.254, "c": 5.022}, "sites": [["Zn", "4a", 0.0836, 0.1245, 0], ["Si", "4a", 0.0727, 0.6251, 0.001], ["N", "4a", 0.0555, 0.5988, 0.3469], ["N", "4a", 0.1077, 0.1519, 0.4055]], "relaxed_in": "r²SCAN", "starting_structure": "a calculated one from the Materials Project"}, "notes_on_the_results": {"notes": ["Band gap with the coupling: 3.87 eV, indirect, from the zone-boundary point k = (0, 0.5, 0.5) to Γ, against 3.87 eV without it. Here k is in the reciprocal axes of the conventional cell.", "Without the coupling, neither edge is a threefold level that lies clear of the other bands, so no split-off energy is given.", "Spins at the valence edge: the band's two branches lie within 1 meV of each other. Near the zone-boundary point k = (0, 0.5, 0.5) they have no splitting that is linear in k, or one with a coefficient under 0.05 eV Å. The fit gives about 0.007, which is too small for this tool to resolve.", "Spins at the conduction edge: the band's two branches lie within 1 meV of each other. Near Γ they have no splitting that is linear in k, or one with a coefficient under 0.05 eV Å."]}, "run_times": {"this_calculation": ["r²SCAN+SOC single point with band energies (16 atoms, 72 k-points, with a search for the band edges over many further k-points): 35 s on 16 vCPUs (Intel Xeon)."]}}